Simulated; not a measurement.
{"formula": "C2H8NNaO6P2", "space_group": "P-1", "property": "Seebeck coefficient against doping and temperature", "of": {"carriers": "electrons"}, "method": {"name": "Boltzmann equation at a constant relaxation time, on r²SCAN's bands with spin–orbit coupling and without rVV10", "program": "The DFT code and BoltzTraP2 26.3.1", "known_error": "In our only tests with gaps over 1 eV in r²SCAN, on three oxides and TiCoSb, whose gaps reach 2.2 eV, it fell short of all 14 measured coefficients, typically by a third. Our checks add no k-points between the lines that a note describes, so a value can occasionally be off by several times what they show, above all where many bands cross near an edge, as in a supercell."}, "notes": ["Each mass is that of one parabolic band with as many electrons and the same conductivity or Seebeck coefficient.", "The values without an axis are for grains of all orientations side by side. In so low a symmetry the axes are the conductivity's principal ones, which are found anew at each doping and temperature.", "While one sign of carrier conducts, the coefficient depends on how the relaxation time changes with energy, and not on its length. The second set of values has scattering in proportion to the density of states, which in doped crystals missed measurements by more, nearly always falling short, and sometimes had the wrong sign.", "The highest power factor is sought among the dopings of 10¹⁷ to 10²¹ per cm³ that give the coefficient the carriers' own sign, and leave the Fermi level within 0.5 eV of the gap.", "Doping only moves the Fermi level in the static crystal's bands, which is crude at 10²¹ per cm³. Phonon drag and polarons are left out, and whether the crystal can be so doped or so heated isn't calculated.", "The remaining notes are on the crystal's structure and ground state.", "The gap in r²SCAN+rVV10 is typically 20 to 30% too narrow, by our tests."], "structure": {"cell": {"a": 5.502, "b": 7.965, "c": 8.99, "alpha": 98.56, "beta": 101.96, "gamma": 101.45}, "sites": [["Na", "2i", 0.0506, 0.3711, 0.3499], ["C", "2i", 0.2536, 0.1966, 0.7687], ["C", "2i", 0.3002, 0.2928, 0.9362], ["P", "2i", 0.3483, 0.9878, 0.7675], ["P", "2i", 0.4044, 0.3437, 0.6532], ["O", "2i", 0.1703, 0.8855, 0.8591], ["O", "2i", 0.2413, 0.4721, 0.6332], ["O", "2i", 0.2728, 0.8823, 0.6045], ["O", "2i", 0.3138, 0.5941, 0.2754], ["O", "2i", 0.3485, 0.2223, 0.4852], ["O", "2i", 0.3742, 0.9749, 0.1481], ["N", "2i", 0.028, 0.844, 0.3009], ["H", "2i", 0.0824, 0.8962, 0.4183], ["H", "2i", 0.0983, 0.7314, 0.289], ["H", "2i", 0.1316, 0.9254, 0.2441], ["H", "2i", 0.23, 0.4118, 0.9389], ["H", "2i", 0.2014, 0.2111, 1.0031], ["H", "2i", 0.2473, 0.9162, 0.9757], ["H", "2i", 0.4998, 0.188, 0.4549], ["H", "2i", 0.5033, 0.328, 0.9927]], "relaxed_in": "r²SCAN+rVV10", "starting_structure": "a measured one from the Crystallography Open Database"}, "values": {"net_doping_per_cm3": [1e+18, 1e+19, 1e+20, 1e+21], "seebeck_coefficient_microvolt_per_K": {"300 K": [-466, -272, -104, -23], "600 K": [-556, -359, -173, -43], "900 K": [-608, -410, -218, -62]}, "seebeck_coefficient_with_scattering_by_density_of_states_microvolt_per_K": {"300 K": [-422, -230, -74, -9], "600 K": [-510, -314, -133, -20], "900 K": [-560, -363, -174, -30]}, "seebeck_coefficient_by_axis_microvolt_per_K": {"best conducting": {"300 K": [-466, -271, -103, -26], "600 K": [-554, -357, -171, -48], "900 K": [-606, -408, -216, -66]}, "second": {"300 K": [-467, -272, -105, -23], "600 K": [-557, -360, -174, -46], "900 K": [-610, -412, -221, -67]}, "third": {"300 K": [-467, -272, -105, -17], "600 K": [-557, -360, -174, -32], "900 K": [-608, -410, -218, -50]}}, "conductivity_over_relaxation_time_1e18_per_ohm_m_s": {"300 K": [0.035, 0.35, 3.4, 30], "600 K": [0.034, 0.34, 3.3, 29], "900 K": [0.033, 0.33, 3.3, 28]}, "conductivity_over_relaxation_time_by_axis_1e18_per_ohm_m_s": {"best conducting": {"300 K": [0.04, 0.4, 3.9, 34], "600 K": [0.039, 0.39, 3.8, 33], "900 K": [0.037, 0.37, 3.6, 32]}, "second": {"300 K": [0.037, 0.37, 3.7, 32], "600 K": [0.036, 0.36, 3.6, 32], "900 K": [0.036, 0.36, 3.5, 31]}, "third": {"300 K": [0.027, 0.27, 2.7, 24], "600 K": [0.027, 0.27, 2.7, 22], "900 K": [0.026, 0.26, 2.6, 21]}}, "fermi_level_above_the_conduction_band_bottom_eV": {"300 K": [-0.07, -0.01, 0.09, 0.42], "600 K": [-0.2, -0.08, 0.07, 0.41], "900 K": [-0.36, -0.17, 0.03, 0.4]}, "conductivity_mass_in_electron_masses": {"300 K": [0.81, 0.81, 0.83, 0.94], "600 K": [0.83, 0.83, 0.84, 0.97], "900 K": [0.85, 0.85, 0.87, 1.0]}, "seebeck_mass_in_electron_masses": {"300 K": [0.81, 0.81, 0.81, 0.76], "600 K": [0.81, 0.81, 0.82, 0.73], "900 K": [0.81, 0.81, 0.81, 0.71]}, "highest_power_factor_over_relaxation_time_1e10_W_per_m_K2_s": {"300 K": 3.8, "600 K": 10, "900 K": 18}, "doping_at_that_power_factor_per_cm3": {"300 K": 6e+19, "600 K": 2e+20, "900 K": 3e+20}, "seebeck_coefficient_at_that_power_factor_microvolt_per_K": {"300 K": -132, "600 K": -138, "900 K": -146}, "gap_of_these_bands_eV": 6.19}, "ground_state": {"method": "r²SCAN+rVV10", "program": "dft", "energy_above_hull_meV_per_atom": 82, "magnetic_order": "none"}, "notes_on_the_results": {"notes": ["The bands have a gap of 6.19 eV, against a gap of 6.19 eV without spin–orbit coupling. Without spin–orbit coupling the ground state has a narrower gap, of 6.08 eV, but these bands' own was kept.", "Within 0.3 eV of their bottom, the conduction bands have minima at Γ (one valley).", "The sums count the calculated bands' states within 1.2 eV of the band edges, with BoltzTraP2's limit on the Fermi function's argument (fd._FD_XMAX) set to 60. For the second set, our script finds the mean squared velocity at each energy in bins of 0.005 meV, on up to eight randomly shifted k-meshes.", "BoltzTraP2 interpolated the bands from 882 k-points that symmetry leaves distinct, and misses further points near the edges by about 1 meV. The crystal's lattice planes lie up to 8.6 Å apart, so each k-point near a band edge was put on a line of 16 across the zone, at right angles to those planes. As a check, the sums were repeated with lines of half as many, and with a Fourier series that is smoother from one line to the next, each time with other random shifts. That changes the given tables of Seebeck coefficients and conductivities by 4% or less, with a coefficient's size taken as at least 86 μV/K and at most 500."]}, "run_times": {"this_property": ["r²SCAN single point, 2 runs (40 atoms): 6 s (24 k-points) and 15 s (112 k-points) on 16 vCPUs (AMD EPYC).", "r²SCAN single point with band energies, 2 runs (40 atoms, 24 k-points): 11 s (bands at 15 k-points) and 19 s (bands at 112 k-points) on 16 vCPUs (AMD EPYC).", "r²SCAN+SOC single point with band energies, 2 runs (40 atoms, 24 k-points): 61 s (bands at 58 k-points) and 2.0 min (bands at 104 k-points) on 16 vCPUs (Intel Xeon).", "r²SCAN+SOC single point with band energies, 4 runs (40 atoms, 24 k-points): from 1.7 min (bands at 189 k-points) to 16 min (bands at 188 k-points) on 16 vCPUs (Intel Xeon), summing to 22 min.", "BoltzTraP2, band interpolation and Boltzmann transport, 3 runs (40 atoms, 14 bands): from 16 s (442 irreducible k-points) to 31 s (882 irreducible k-points) on 4 vCPUs (AMD EPYC), summing to 75 s.", "BoltzTraP2, band interpolation and search for valleys (40 atoms, 14 bands, 134 irreducible k-points): 2 s on 4 vCPUs (AMD EPYC).", "Together these used 6.9 vCPU-hours."]}}